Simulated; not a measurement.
{"formula": "RhCu5Au6", "space_group": "Immm", "property": "electric field gradients and quadrupole couplings", "method": {"name": "r²SCAN", "program": "dft", "known_error": "These runs use's own PAW data, which differ from the ground state's."}, "notes": ["The gradients are for atoms at rest. Vzz is the tensor's principal value of largest size. A coupling is the size of eQVzz/h, for the isotope's tabulated quadrupole moment Q (Stone, IAEA, INDC(NDS)-0833, 2021). A site's number counts its element's sites in the structure's order.", "Spin–orbit coupling is left out, which can move the gradients at and beside Au. In our tests it moved some heavy elements' by next to nothing, and Bi's in Bi₂Se₃ by over half."], "caution": "Some of these results are doubtful; see the notes after them.", "structure": {"cell": {"a": 4.086, "b": 7.18, "c": 12.056}, "sites": [["Rh", "2a", 0, 0, 0], ["Cu", "2d", 0.5, 0, 0.5], ["Cu", "4i", 0, 0, 0.3284], ["Cu", "4j", 0.5, 0, 0.1585], ["Au", "4h", 0, 0.2363, 0.5], ["Au", "8l", 0, 0.2594, 0.1686]], "relaxed_in": "r²SCAN", "starting_structure": "a calculated one from the Alexandria database"}, "values": {"sites": {"Rh": {"Vzz_1e21_V_per_m2": -2.0, "asymmetry": 0.57}, "Cu1": {"Vzz_1e21_V_per_m2": 0.89, "asymmetry": 0.92, "isotope": "63Cu", "quadrupole_coupling_size_MHz": 4.74, "highest_NQR_line_MHz": 2.68}, "Cu2": {"Vzz_1e21_V_per_m2": 0.73, "asymmetry": 0.79, "isotope": "63Cu", "quadrupole_coupling_size_MHz": 3.88, "highest_NQR_line_MHz": 2.13}, "Cu3": {"Vzz_1e21_V_per_m2": 0.66, "asymmetry": 0.44, "isotope": "63Cu", "quadrupole_coupling_size_MHz": 3.51, "highest_NQR_line_MHz": 1.81}, "Au1": {"Vzz_1e21_V_per_m2": -6.68, "asymmetry": 0.92, "Vzz_axis": "along a", "isotope": "197Au", "quadrupole_coupling_size_MHz": 88.4, "highest_NQR_line_MHz": 50.0}, "Au2": {"Vzz_1e21_V_per_m2": 4.91, "asymmetry": 0.95, "Vzz_axis": "at 37° to its shortest bond (to Cu)", "isotope": "197Au", "quadrupole_coupling_size_MHz": 64.9, "highest_NQR_line_MHz": 37.0}}}, "ground_state": {"method": "r²SCAN", "program": "dft", "energy_above_hull_meV_per_atom": 37, "magnetic_order": "none"}, "notes_on_the_results": {"notes": ["By Löwdin's projections in the DFT code, Au1's d orbitals hold 9.74 electrons, and dxy + dx²−y² − (dxz + dyz)/2 − dz² is +0.01, with z along the axis of Vzz; Au2's d orbitals hold 9.75 electrons, and dxy + dx²−y² − (dxz + dyz)/2 − dz² is −0.01, with z along the axis of Vzz. These counts move charge from anions to cations, so they compare only between sites with like neighbours, and to about 0.03 electron. A positive imbalance makes Vzz more positive, but uneven p orbitals, which aren't counted, often outweigh it.", "The gradient at Au1 and Au2 is less sure than the known error says. Those of linear gold(I) were 11 to 38% too small, and those of square-planar gold(III) up to 1.9 mm/s off, most of all where the measured one is near zero.", "At Rh, Cu1, Cu2 and Cu3, a coarser mesh of k-points may change the gradient by up to a quarter, or by 0.04 × 10²¹ V/m² where it is small.", "Where the asymmetry is near 1, Vzz's sign and axis say little."]}, "run_times": {"this_property": ["r²SCAN single point with electric field gradients (12 atoms, 1,080 k-points): 88 s on 4 vCPUs (Intel Xeon).", "r²SCAN single point with electric field gradients on a coarser k-mesh as a check (12 atoms, 480 k-points): 51 s on 4 vCPUs (Intel Xeon).", "r²SCAN single point (12 atoms, 480 k-points): 1.9 min on 4 vCPUs (Intel Xeon).", "Together these used 17 vCPU-minutes."]}}